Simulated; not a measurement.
{"formula": "Pr2Ti2O7", "space_group": "P2_1", "property": "orbital make-up of the electronic states", "method": {"name": "r²SCAN, with Löwdin's projections of the states", "program": "our DFT code", "known_error": "In our tests on 61 crystals, our DFT code and VASP agreed within 0.05 eV on a centre and 1 point on a share nine times in ten, but another choice of orbitals often changes a share by 10 to 60% of itself, and typically moves a centre by 0.1 eV, or by 0.3 for an early metal's d and 0.7 for a metal's p."}, "notes": ["Our DFT code projects the states on free atoms' orbitals, made orthogonal by Löwdin's method, and our own script averages over energy, so counts and shares are approximate.", "A shell's centre is the mean energy of the middle 80% of its filled states, over all its element's atoms, and its marks are the means around their 10% and 90% points. Its count includes its share of the bonds, so a formally empty shell has one too.", "What a shell has below the lowest energy that is counted, as in the 2s bands of N, O and F, is left out, so its count can be short.", "Energies are from the valence-band top, and states are counted down to −12 eV. A shell may have gaps between its marks, so its centre is a mean and needn't be a level. Weight in a distant band can pull a mark far out, and the centre too.", "The shares of the highest filled and the lowest empty state are means over any states that are degenerate with them. Those within 0.3 eV can differ, since a flatter band nearby can outweigh that state.", "The rest of the states lies in shells that aren't named, such as most elements' outer s, or in no orbital, as between the atoms. Most metals' empty p shells aren't projected on, so their neighbours' counts and shares take in part of that weight.", "The d shell of Pr is wide enough to take in part of the neighbours' states, so its weight in the filled states can be too high.", "The remaining notes are on the crystal's structure and ground state.", "Pr is calculated as trivalent, with its 4f electrons held in the core, so their moment and levels are left out. Its PAW file is pslibrary's, regenerated with an added f projector that was set by agreement with VASP.", "Pr's filled 4f level can really lie above the anions' bands, and narrow the gap greatly.", "The gap in r²SCAN is usually too narrow, unless a real 4f level lies inside it."], "caution": "The crystal's structure or ground state is in some doubt; see the notes after the results.", "structure": {"cell": {"a": 7.717, "b": 5.527, "c": 13.125, "beta": 98.52}, "sites": [["Pr", "2a", 0.1461, 0, 0.0742], ["Pr", "2a", 0.2285, 0.5979, 0.408], ["Pr", "2a", 0.2806, 0.1073, 0.6185], ["Pr", "2a", 0.3503, 0.565, 0.8824], ["Ti", "2a", 0.0316, 0.5932, 0.6194], ["Ti", "2a", 0.0737, 0.0652, 0.8207], ["Ti", "2a", 0.4154, 0.5583, 0.1743], ["Ti", "2a", 0.4722, 0.0951, 0.3783], ["O", "2a", 0.0248, 0.9064, 0.6844], ["O", "2a", 0.0396, 0.3387, 0.5181], ["O", "2a", 0.0796, 0.8008, 0.906], ["O", "2a", 0.1125, 0.3954, 0.7264], ["O", "2a", 0.1286, 0.2824, 0.9282], ["O", "2a", 0.1741, 0.6538, 0.1958], ["O", "2a", 0.2231, 0.0474, 0.392], ["O", "2a", 0.273, 0.6786, 0.5928], ["O", "2a", 0.3272, 0.0083, 0.8065], ["O", "2a", 0.3754, 0.2801, 0.1099], ["O", "2a", 0.4089, 0.7673, 0.0597], ["O", "2a", 0.4343, 0.4108, 0.3174], ["O", "2a", 0.4702, 0.3388, 0.5201], ["O", "2a", 0.4993, 0.9007, 0.2705]], "relaxed_in": "r²SCAN", "starting_structure": "a calculated one from the Materials Project"}, "values": {"filled_shells": {"Pr 5d": {"electrons_per_atom": 1.2, "centre_eV": -2.53, "lower_mark_eV": -3.8, "upper_mark_eV": -0.8}, "Ti 3d": {"electrons_per_atom": 2.0, "centre_eV": -2.82, "lower_mark_eV": -3.8, "upper_mark_eV": -1.2}, "O 2p": {"electrons_per_atom": 4.9, "centre_eV": -1.91, "lower_mark_eV": -3.6, "upper_mark_eV": -0.4}}, "shares_within_0.3_eV_of_the_valence_band_top_percent": {"O 2p": 94, "Pr 5d": 2, "Ti 3d": 1, "the rest": 2}, "shares_within_0.3_eV_of_the_conduction_band_bottom_percent": {"Ti 3d": 84, "O 2p": 10, "Pr 5d": 4, "the rest": 1}, "shares_of_the_highest_filled_state_percent": {"O 2p": 96, "Ti 3d": 1, "Pr 5d": 1, "the rest": 2}, "shares_of_the_lowest_empty_state_percent": {"Ti 3d": 84, "O 2p": 8, "Pr 5d": 6, "the rest": 1}}, "ground_state": {"method": "r²SCAN", "program": "our DFT code", "energy_above_hull_meV_per_atom": 0, "magnetic_order_without_4f_moments": "none"}, "notes_on_the_results": {"notes": ["The remaining notes are on the crystal's structure and ground state.", "Learned potentials relaxed some other structures of this formula and put them higher, and DFT didn't calculate them, so one may still be lower."]}, "run_times": {"this_property": ["Our DFT code, r²SCAN single point with density of states (44 atoms, 60 k-points, 400-point k-mesh for the density of states): 7.0 min on 16 vCPUs (AMD EPYC)."]}}